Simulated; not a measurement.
{"formula": "TaCoGe", "space_group": "F-43m", "property": "dielectric response", "method": {"name": "r²SCAN perturbation theory, at 0 K", "program": "dft"}, "notes": ["In our tests on crystals that have gaps under 1.5 eV and no Pb or Bi, the electronic permittivity was up to 40% off.", "The indices and the reflectance, at normal incidence, hold well below the gap and above the vibrations, and the polarisability is by Clausius and Mossotti's relation.", "The listed frequencies are harmonic, at Γ and transverse, with each degenerate set given once. Stability away from Γ wasn't calculated.", "The static permittivity is for a cell that keeps its shape, so it leaves out any part from a piezoelectric strain.", "The values leave out spin–orbit coupling.", "The remaining notes are on the crystal's structure and ground state.", "In an intermetallic compound, boride, carbide or silicide of a transition metal, the gap in r²SCAN can be too wide as well as too narrow."], "caution": "Some of these results are doubtful; see the notes after them.", "structure": {"cell": {"a": 5.663}, "sites": [["Ta", "4a", 0, 0, 0], ["Co", "4c", 0.25, 0.25, 0.25], ["Ge", "4b", 0.5, 0.5, 0.5]], "relaxed_in": "r²SCAN", "starting_structure": "a calculated one from the Alexandria database"}, "values": {"static_permittivity": 27.5, "electronic_permittivity": 18.2, "ionic_permittivity": 9.23, "refractive_index": 4.27, "principal_refractive_indices": [4.269, 4.269, 4.269], "birefringence": 0.0, "reflectance_below_the_gap": 0.385, "electronic_polarisability_Å3_per_formula_unit": 9.23, "static_permittivity_tensor": [[27.5, 0, 0], [0, 27.5, 0], [0, 0, 27.5]], "electronic_permittivity_tensor": [[18.2, 0, 0], [0, 18.2, 0], [0, 0, 18.2]], "born_charges_e": [{"site": "Ta", "mean": 4.11}, {"site": "Co", "mean": -5.66}, {"site": "Ge", "mean": 1.55}], "infrared_active_frequencies_cm-1": [211, 284], "permittivity_that_each_adds": [0.54, 8.69], "other_optical_frequencies_cm-1": [], "highest_polar_longitudinal_frequency_cm-1": 346}, "ground_state": {"method": "r²SCAN", "program": "dft", "energy_above_hull_meV_per_atom": 0, "magnetic_order": "none"}, "notes_on_the_results": {"notes": ["The k-mesh may be coarse for the vibrations. It wasn't refined further, since a small error in their forces would change the static permittivity by under 4%.", "Of the 9.23 that the ions add to the mean permittivity, 8.69 comes from the vibration at 284 cm⁻¹ (kinetic energy 79% Co and 14% Ge). The lowest vibration that adds 0.1 or more is at 211 cm⁻¹ (63% Ge and 35% Ta), and adds 0.54. The polar vibrations' mean frequency, weighted by what each adds and taken over inverse squares, is 278 cm⁻¹.", "The lowest optical vibration's kinetic energy is 63% Ge and 35% Ta, and the highest one's 79% Co and 14% Ge."], "on_the_method": {"known_error": "In our tests against measurements, in r²SCAN, electronic permittivities over 5, in transition metals' compounds, were typically 16% too high (12 crystals), and static ones from 20 to 40 were 16% off (20, mostly measured at room temperature)."}}, "run_times": {"this_property": ["r²SCAN DFPT Γ-point phonons, permittivity and Born charges with their ground state (3 atoms, 7×7×7 k-mesh, further k-points of its own for the field's response): 21 s on 4 vCPUs (Intel Xeon)."]}}